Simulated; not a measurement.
{"subject": "Diffusion of one N adatom on Nb(100)", "series": ["Adatoms on Nb(100), in which the adatom changes", "N adatoms on metals' bcc (100) faces, in which the substrate's metal changes"], "substrate": "The cell has Nb₉₆ and one adatom, in 13.17 × 13.17 Å at 90°, and is 23.7 Å high. It was cut from the bcc crystal (a = 3.294 Å in r²SCAN+rVV10), and its lowest 32 atoms are held. The clean slab was relaxed in each semilocal method, also from one random shake, which found nothing lower by over 0.02 eV. No other reconstruction was tried, whatever the real face does.", "method": {"r²SCAN+rVV10": "Plane-wave PAW in the DFT code, with a cutoff of 510 eV (the middle of a smooth one), 3 × 3 k-points centred on Γ, Gaussian smearing of 0.15 eV extrapolated to zero, and a dipole correction. Sites and saddles were run without spin, unless a test of each found a lower magnetic state. Each site and saddle is converged to 0.03 eV/Å on DFT's own forces, and each saddle's DFT curvature along its path is negative or nearly zero, unless a doubt says otherwise. Forces had an SCF tolerance of 1e-6 eV an atom, which is looser than the default. Each energy had the default, and the program's search for lower electronic states.", "PBEsol": "Converged in the same way at its own lattice constant (-0.7%), with a cutoff of 510 eV. Its points began at r²SCAN+rVV10's, and it had no search of its own for other sites or paths.", "RPBE": "Converged in the same way at its own lattice constant (+1.1%), with a cutoff of 510 eV. Its points began at r²SCAN+rVV10's, and it had no search of its own for other sites or paths.", "search": "The learned potential PET-MAD-S v1.6.0, corrected to this case's 27 r²SCAN+rVV10 points, proposed the structures. From 5 unlike places it found 3 sites and traced 5 paths between sites. Exchange with the surface's atoms isn't covered. Every energy here is DFT's, but which sites a saddle joins, and the stability of each point in other directions, rest on that corrected potential.", "left_out": "The energies have no zero-point or thermal part, and no spin–orbit coupling. The cell is neutral, and the surface has no defects but those named."}, "known_errors": ["Against 87 measured barriers on flat faces, mostly of metals, r²SCAN+rVV10's median error is 26% (0.08 eV), more often too high than too low, which misses our mark of 20%. Between cases that share an adatom or a substrate and differ by over 0.1 eV, it has the right order in 169 of 186 pairs, with a mean error of 47% of the mean difference. The measurements have errors too, and those of different laboratories sometimes differ severalfold. On the 67 that all three have, the median errors are 25% in r²SCAN+rVV10, 26% in PBEsol and 19% in RPBE.", "Against 26 measured adsorption energies of metal atoms, nearly all on metals, r²SCAN+rVV10's median error is 26% (0.53 eV; always guessing the measured median gives 15%), and it binds too strongly in 21. That misses our mark of 10%.", "A harder search from other starts, begun on another potential, was made for 24 random cases of this sort. It changed none of 31 barriers by over 0.03 eV, and 2 more had a value in only one of the searches. Rearranged structures are only met by chance, and it met one over 0.1 eV below the usual search's lowest in 1 of those cases. In one its lowest site was 1.6 eV (20%) higher.", "In 15 random cases on flat metals, two more layers with a finer k-mesh and more vacuum changed barriers by a mean of 0.01 eV (2% of their mean size) and at most 0.03 eV, and adsorption energies by a mean of 0.04 eV (1% or less of their mean size) and at most 0.14 eV. In 1 case the larger cell gave no barrier. In one more the two cells' lowest sites were unlike structures, 2.8 eV apart.", "In 11 random cases on flat metals, a wider cell changed barriers by a mean of 0.01 eV (3% of their mean size) and at most 0.07 eV, and adsorption energies by a mean of 0.04 eV (1% of their mean size) and at most 0.11 eV. In one more the two cells' lowest sites were unlike structures, 1.1 eV apart."], "meanings": "An adsorption energy is from the clean slab and the free atom, and is negative where the atom binds. A barrier for hopping is the highest saddle on the lowest route that was found from the adatom's lowest site to a copy of it, less that site's energy. A structure counts as rearranged, and not as a site, if an atom of the slab has left its place, or if the adatom lies over 2 Å below where it would touch the slab from above (by covalent radii).", "doubts": ["Some of these results are doubtful; see the notes after them."], "energies_eV": {"barrier for hopping, in the easiest direction": {"r²SCAN+rVV10": 1.703, "PBEsol": 1.794, "RPBE": 1.577}, "adsorption energy": {"r²SCAN+rVV10": -8.414, "PBEsol": -9.023, "RPBE": -7.934}}, "agreement_between_methods": ["The barrier for hopping spans 0.217 eV among these 3 methods, or 13% of their mean size.", "The adsorption energy spans 1.089 eV among these 3 methods, or 13% of their mean size.", "They agree on the sign of each energy that more than one of them gives."], "rates_per_second": {"about": "At 25, 100, 250 and 400 °C, for crossing one copy of that saddle from the site that its barrier counts from, by transition-state theory with no tunnelling or recrossing. Every method takes r²SCAN+rVV10's prefactors, which treat the adatom alone, on a held slab, as a quantum harmonic oscillator. The prefactors haven't been checked against measurements, and an error of 0.1 eV in a barrier changes a rate 49-fold at 25 °C and 5.6-fold at 400 °C.", "hopping, in the easiest direction": {"prefactor": "1.5e13, 1.4e13, 1.3e13, 1.3e13 (from vibrations of 13.4, 13.4 and 14.7 THz at the site, and 12.7 and 16.6 THz across the saddle)", "r²SCAN+rVV10": "2.4e-16, 1.4e-10, 5.2e-4, 2.3e0", "PBEsol": "6.9e-18, 8.2e-12, 6.9e-5, 4.8e-1", "RPBE": "3.2e-14, 7.0e-9, 8.5e-3, 2.0e1", "fastest_over_slowest": "4.7e3, 8.5e2, 1.2e2, 42"}}, "routes_in_r²SCAN+rVV10": {"barrier for hopping, in the easiest direction": "Routes of this height span the whole plane. On the corrected potential one of them has 3 moves, of 1.6, 0.2 and 1.6 Å, and advances by (0.0, 3.3) Å. A move of under 0.3 Å is the surface's own rearrangement, such as a dimer's flip."}, "sites_and_saddles_in_r²SCAN+rVV10": {"lowest site": {"place": "a fourfold hollow", "nearest_neighbours_A": "4 Nb at 2.15, 1 Nb at 2.28", "height_over_the_clean_slab's_outermost_atom_A": 0.61, "most_displaced_atom_of_the_slab": "Nb, by 0.27 Å", "adatom's_Bader_charge_e": -1.64, "adatom's_Hirshfeld_moment_muB": 0.0, "change_in_the_work_function_eV": -0.02, "atoms_around_the_adatom_A": "N 0.00 0.00 0.00; Nb -1.48 -1.48 -0.48; Nb -1.48 1.48 -0.48; Nb 1.48 1.48 -0.48; Nb 1.48 -1.48 -0.48; Nb 0.00 0.00 -2.28; Nb 0.00 3.27 -2.05; Nb 0.00 -3.27 -2.05; Nb -3.27 0.00 -2.05; Nb 3.27 0.00 -2.05"}, "saddle of the hop": {"energy_over_the_lowest_site_eV": 1.703, "place": "0.7 Å from a bridge", "nearest_neighbours_A": "2 Nb at 1.98, 1 Nb at 2.09", "height_over_the_clean_slab's_outermost_atom_A": 0.45, "most_displaced_atom_of_the_slab": "Nb, by 0.33 Å", "adatom's_Bader_charge_e": -1.52, "adatom's_Hirshfeld_moment_muB": 0.01, "cell's_moment_muB": 1.6, "change_in_the_work_function_eV": 0.06, "adatom's_rough_share_of_the_motion_along_the_path": 0.61, "atoms_around_the_adatom_A": "N 0.00 0.00 0.00; Nb -1.79 0.82 -0.21; Nb 1.80 0.82 -0.21; Nb 0.00 -1.00 -1.83; Nb 0.00 2.31 -1.87; Nb -1.61 -2.65 -0.47; Nb 1.62 -2.66 -0.47; Nb -3.28 -0.97 -1.88; Nb 3.28 -0.97 -1.88; Nb 1.64 0.65 -3.49; Nb -1.64 0.65 -3.49"}, "other site 1": {"energy_over_the_lowest_site_eV": 1.235, "place": "a bridge", "nearest_neighbours_A": "2 Nb at 1.97, 1 Nb at 2.08, 1 Nb at 2.26", "height_over_the_clean_slab's_outermost_atom_A": 0.14, "most_displaced_atom_of_the_slab": "Nb, by 0.46 Å", "adatom's_Bader_charge_e": -1.57, "adatom's_Hirshfeld_moment_muB": 0.0, "cell's_moment_muB": 0.84, "change_in_the_work_function_eV": 0.06, "atoms_around_the_adatom_A": "N 0.00 0.00 0.00; Nb 1.93 0.35 0.13; Nb -1.93 0.35 0.13; Nb 0.00 -1.51 -1.43; Nb 0.00 1.72 -1.46; Nb -1.65 0.11 -3.18; Nb 1.65 0.11 -3.18; Nb -1.64 -3.27 -0.17; Nb 1.64 -3.28 -0.16; Nb 1.67 3.42 -0.14; Nb -1.67 3.42 -0.14; Nb -3.28 -1.52 -1.56; Nb 3.28 -1.52 -1.56; Nb -3.33 1.79 -1.64; Nb 3.33 1.79 -1.64"}, "other site 2": {"energy_over_the_lowest_site_eV": 1.852, "place": "a bridge", "nearest_neighbours_A": "2 Nb at 1.89", "height_over_the_clean_slab's_outermost_atom_A": 1.56, "most_displaced_atom_of_the_slab": "Nb, by 0.40 Å", "adatom's_Bader_charge_e": -1.32, "adatom's_Hirshfeld_moment_muB": 0.0, "change_in_the_work_function_eV": 0.13, "atoms_around_the_adatom_A": "N 0.00 0.00 0.00; Nb -1.46 0.02 -1.21; Nb 1.46 0.02 -1.21; Nb 0.00 -1.61 -3.02; Nb 0.00 1.64 -3.02; Nb -1.61 -3.23 -1.57; Nb 1.61 -3.23 -1.57; Nb 1.61 3.26 -1.57; Nb -1.61 3.26 -1.57"}}, "clean_surface": {"work_function_eV": {"r²SCAN+rVV10": 3.64, "PBEsol": 3.66, "RPBE": 3.39}, "top_layer's_d_band_centre_from_the_Fermi_level_eV": {"r²SCAN+rVV10": {"Nb": 0.66}}}, "free_atom": {"moment_muB": {"r²SCAN+rVV10": 3.0, "PBEsol": 3.0, "RPBE": 3.0}}, "notes_on_the_results": {"doubts": ["For the saddle of the hop, the program warned in r²SCAN+rVV10 that it couldn't confirm the electronic state as the lowest."]}, "run_times": ["r²SCAN+rVV10 relaxation of a bulk metal in the DFT code (1 atoms): 10 s on 8 vCPUs (AMD EPYC).", "r²SCAN+rVV10 relaxation of a clean slab (96 atoms): 1,505 s on 16 vCPUs (AMD EPYC).", "search for sites and paths on the learned potential PET-MAD-S v1.6.0 (97 atoms): 156 s on 8 vCPUs (AMD EPYC).", "r²SCAN+rVV10 single points that steer the search in the DFT code, 2 runs (97 atoms): 11 to 24 s each on one H100.", "search for sites and paths on the learned potential PET-MAD-S v1.6.0, corrected to the DFT points so far, 4 runs (97 atoms): 104 to 639 s each on 8 vCPUs (AMD EPYC, Intel Xeon).", "r²SCAN+rVV10 points that settle a minimum, and its search for lower states, in the DFT code, 3 runs (97 atoms): 105 to 140 s each on one H100.", "r²SCAN+rVV10 points that settle a saddle, and its search for lower states, in the DFT code, 2 runs (97 atoms): 97 to 356 s each on one H100.", "r²SCAN+rVV10 single point of a clean slab, with the search for lower states, in the DFT code (96 atoms): 71 s on one H100.", "r²SCAN+rVV10 states of a free atom in the DFT code (1 atoms): 41 s on 8 vCPUs (AMD EPYC).", "r²SCAN+rVV10 single points for the adatom's vibrations in the DFT code, 2 runs (97 atoms): 44 to 57 s each on one H100.", "PBEsol relaxation of a bulk metal in the DFT code (1 atoms): 8 s on 8 vCPUs (AMD EPYC).", "PBEsol relaxation of a clean slab, 2 runs (96 atoms): 76 to 498 s each on 16 vCPUs (Intel Xeon).", "PBEsol single point of a clean slab, with the search for lower states, in the DFT code (96 atoms): 25 s on one H100.", "PBEsol states of a free atom in the DFT code (1 atoms): 15 s on 8 vCPUs (AMD EPYC).", "PBEsol points that settle a minimum, and its search for lower states, in the DFT code (97 atoms): 41 s on one H100.", "PBEsol points that settle a saddle, and its search for lower states, in the DFT code (97 atoms): 57 s on one H100.", "RPBE relaxation of a bulk metal in the DFT code (1 atoms): 8 s on 8 vCPUs (AMD EPYC).", "RPBE relaxation of a clean slab, 2 runs (96 atoms): 34 to 669 s each on 16 vCPUs (AMD EPYC).", "RPBE single point of a clean slab, with the search for lower states, in the DFT code (96 atoms): 27 s on one H100.", "RPBE states of a free atom in the DFT code (1 atoms): 16 s on 8 vCPUs (AMD EPYC).", "RPBE points that settle a minimum, and its search for lower states, in the DFT code (97 atoms): 39 s on one H100.", "RPBE points that settle a saddle, and its search for lower states, in the DFT code (97 atoms): 54 s on one H100."]}